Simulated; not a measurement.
{"step": "Co(acac)2* → Co(CH3C(O)CHC(CH2)O)(acac)* + H*", "covered_by": "acac*, 3 in the cell, or 1.9 a nm²", "abbreviations": {"acac": "acetylacetonate, C5H7O2"}, "face": "CoSi(100)", "about": "Part of a network of reactions for the thermal atomic layer deposition of CoSi on itself. The slab was cut from the crystal at rev-vdW-DF2's lattice (a = 4.419 Å), and is 7.5 Å thick, with its lowest 50% of atoms held and Co and Si outermost. In rev-vdW-DF2 it had the lowest surface energy, by only 1 to 3%, of 29 endings of 6 low-index faces that aren't polar, each in its smallest cell, at chemical potentials midway between those of the film's equilibria with its two neighbouring solids. In rev-vdW-DF2's tests of this slab with Cl, CO and an adatom, a finer k-mesh than the energies' moved an energy of adsorption by up to 0.008 eV (0.5%), a wider cell (where the site was the same) by 0.005 eV (0.3%), and more held layers by 0.01 eV (0.7%), where the percentages are of those energies' mean size. The clean slab has no moment in rev-vdW-DF2, but r²SCAN+rVV10 has a magnetic state that is 20 meV an atom lower, which isn't used.", "method": "Plane-wave PAW DFT in our DFT code. rev-vdW-DF2 made the structures and vibrations, from starts that learned potentials proposed, and r²SCAN+rVV10, optB88-vdW and RPBE are single points on those structures. optB88-vdW is close kin to rev-vdW-DF2, so their agreement shows little. RPBE has no dispersion, so it binds large fragments too weakly, to the slab and to each other. A star marks what is adsorbed. Energies are electronic, with no zero-point energy unless they say so. PET-MAD ran with D3 dispersion. The slab is Co64Si64, with its lowest 64 atoms held, in a cell of 1.56 nm² by 27.5 Å, with a dipole correction. Its k-mesh is 2×2 shifted for structures and 2×2 shifted for energies, which are extrapolated from a Gaussian smearing of 0.2 eV. Each energy had a search for lower electronic states. rev-vdW-DF2's also tested for a magnet, and the other methods have spin only where it found one. In a bond or a structure the slab's atoms are marked (s) and the layer's (l), and z is from the slab's highest atom under the layer alone. Atoms count as bonded within 1.22 times the sum of their covalent radii plus 0.1 Å, and hollows of different stacking aren't told apart. Wavenumbers are with the slab held still, so by the reduced mass the stretch of a bond to one of its atoms is too low, by up to about half where that atom is much the lighter. The layer is held still too, so the stretch of a heavy atom's bond to one of its light atoms can be several times too low. The layer's copies are spectators, and whatever the equation names is added to them. Every structure has that same count, which stay whole on the slab but are arranged anew, and its energy is taken against the layer alone, as its own search arranged it, which needn't be the lowest way. What is added can squeeze the spectators into the rest of a small cell, which can cost more than on a wide face at this coverage. Only a metal atom that is added, bare or in a complex, may bond to spectators, and not if one of its ligands is their like. Any other bond to one counts as another species, and so as another step. Whether such a layer would form, or last at a process's temperature, isn't tested here. Each reactant and product is at its lowest found, in a cell of its own with the whole layer. But Co(acac)2* was sought by landing the free molecule, so a lower form may lie behind a barrier. A path may pass through such a form, and the values still count from the given one.", "the_layer_alone_in_rev-vdW-DF2": {"copies_by_their_bonds": {"C to 1 Co (×3); O to 1 Si (×2)": 1, "C to 1 Co (×2); O to 1 Si (×2)": 1, "C to 1 Co; C to 1 Co and 1 Si; O to 1 Si (×2)": 1}}, "search": "The learned potential PET-MAD began 18 scans and 40 guesses with the bonds half made, tried tops in 64 further arrangements of the spectators, and refined the lowest. DFT tried 1 of its lowest paths, and a lower one may exist. Moves between sites, of the spectators too, are taken to be faster than the step.", "known_errors": ["Against 15 barriers of small molecules on Ru, Rh, Ir and NiAl, derived from measurements (three are those of functionals that match molecular beams, one of them RPBE), the mean absolute error was 0.41 eV (46% of the mean size) in rev-vdW-DF2, 0.50 (55%) in r²SCAN+rVV10, 0.35 (39%) in optB88-vdW and 0.16 (18%) in RPBE. On average rev-vdW-DF2 put the 7 from the gas 0.56 eV (77%) too low, the 5 splittings on the surface 0.29 eV (31%) too low and the 3 recombinations 0.28 eV (22%) too high. In rev-vdW-DF2, 29 differences between them of over 0.2 eV (0.87 on average) were 58% off, and 86% had the right sign. So rev-vdW-DF2 missed our pass mark (0.2 eV and 25%, with differences under 50% off and 85% right in sign). RPBE met it. Trends between faces are barely tested. No measured case had a halogen, a precursor or a large ligand, or was on Mo or a silicide.", "In all 26 whole reactions that were checked against tabulated enthalpies (of metal halides, carbonyls and RuO₄), all four methods put the way from the gaseous precursor to the film too far uphill, by a mean 1.6 to 1.9 eV a molecule (47% to 57% of the mean size). Their spread doesn't show this error, and how it's shared among the steps is unknown.", "That check is of clean faces. Among spectators only two values were checked, water's binding among O on Ru and CO's barrier to burning among O on Rh (with 0.44 of a layer, against the measured 0.5), and the mean absolute error was 0.18 eV (20% of the mean size) in rev-vdW-DF2, 0.33 (37%) in r²SCAN+rVV10, 0.18 (21%) in optB88-vdW and 0.27 (30%) in RPBE. These are too few for a pass.", "A lower arrangement may exist. A fragment that is no step's reactant has seldom had such a start.", "Of 161 random states and tops on covered faces, a search twice as long from another seed found one lower by over 0.1 eV for 29 (18%), by 1.12 eV at most, and only a higher one for 25. It found one for 1 of the 2 that had none.", "In 14 random cases with no spin in the narrower cells, VASP's r²SCAN+rVV10 gave the saddles' heights over their two ends within 0.008 eV of this program's on average (1.0% of their mean size), and 0.04 eV at worst."], "outcome": "The top is a saddle that was converged on DFT's forces, with a negative curvature along its mode. DFT relaxations from its two sides gave the structures before and after it. Those could stop at 0.05 eV/Å, so either may be a shelf and no true minimum.", "top_above_the_reactants_eV": {"covered": {"rev-vdW-DF2": 1.2, "r²SCAN+rVV10": 0.98, "optB88-vdW": 1.17, "RPBE": 2.47, "range": "1.49 eV, 102% of their mean size (0.22 eV without RPBE)"}, "clean": {"rev-vdW-DF2": 0.61, "r²SCAN+rVV10": 0.55, "optB88-vdW": 0.72, "RPBE": 0.86}}, "top_above_the_free_molecule_eV": {"covered": {"rev-vdW-DF2": 0.19, "optB88-vdW": -0.14, "RPBE": 2.88, "range": "3.02 eV, 282% of their mean size (0.33 eV without RPBE)", "signs": "differ"}, "clean": {"rev-vdW-DF2": -2.29, "optB88-vdW": -2.31, "RPBE": 0.64}}, "rise_of_the_top_from_the_clean_face_eV": {"rev-vdW-DF2": 2.48, "optB88-vdW": 2.17, "RPBE": 2.25, "range": "0.31 eV, 13% of their mean size (0.31 eV without RPBE)", "signs": "agree"}, "rates": {"about": "By transition-state theory, at kT/h over the highest in free energy of the top and the two sides, with no tunnelling, diffusion or count of equivalent paths. Where two fragments meet, a constant is per site, and is to be multiplied by both coverages. The adsorbate's atoms vibrate harmonically on a rigid slab, with imaginary modes and those under 50 cm⁻¹ raised to that, which understates the entropy of what is loosely bound. They leave out the layer's own vibrations and the entropy of its arrangements. The products apart have no energy here, so no rise to them is counted.", "°C": [200, 300, 400], "forward": {"rev-vdW-DF2_zero_point_change_to_the_top_eV": -0.17, "rev-vdW-DF2_prefactor_over_the_top_at_300_°C_per_s": "2.6e+11", "log10_rate_constant_per_s": {"rev-vdW-DF2": [0.4, 2.4, 3.8], "r²SCAN+rVV10": [2.8, 4.3, 5.4], "optB88-vdW": [0.8, 2.7, 4.0], "RPBE": [-13.1, -8.8, -5.7], "range": [15.9, 13.1, 11.1], "range_without_RPBE": [2.4, 1.9, 1.6]}}, "from_the_gas": {"about": "Of an ideal gas that is trapped at every collision, and then either leaves or takes this step, on 15 sites a nm². It assumes a free way to where the path begins, which may be a ready hole in the layer, so the real chance may be orders of magnitude lower.", "collisions_per_site_and_s_at_10_Pa": [5000.0, 4600.0, 4200.0], "log10_chance_per_collision_if_the_way_in_is_free": {"rev-vdW-DF2": [-8.6, -8.4, -8.2], "optB88-vdW": [-5.1, -5.5, -5.7], "RPBE": [-37.3, -32.1, -28.3], "range": [32.2, 26.6, 22.6], "range_without_RPBE": [3.5, 2.9, 2.5]}}}, "in_rev-vdW-DF2": {"apart": {"Co(acac)2*": "no bond to the slab"}, "along_the_path": {"before": {"eV_against_the_top_on_the_structures_mesh": -0.56, "parting_C16–H19_Å": 1.13, "bonded": "Co to 1 Co and 1 Si; O to 1 Co; C to 1 Co"}, "top": {"eV_against_the_top_on_the_structures_mesh": 0.0, "parting_C16–H19_Å": 1.58, "bonded": "Co to 1 Co and 1 Si; O to 1 Co; C to 1 Co (×2); H to 1 Co"}, "after": {"eV_against_the_top_on_the_structures_mesh": -0.32, "parting_C16–H19_Å": 2.2, "bonded": "Co to 1 Co and 1 Si; O to 1 Co; C to 1 Co (×2); H to 2 Co"}}, "at_the_top": {"bonds_to_the_slab_Å": {"Co1–Si(s)": [2.32], "Co1–Co(s)": [2.62], "O15–Co(s)": [2.04], "C16–Co(s)": [2.27], "H19–Co(s)": [1.55], "C22–Co(s)": [2.24]}, "own_bonds_Å": {"C2–C6": 1.51, "Co1–O7": 1.98, "C6–O7": 1.27, "C6–C8": 1.41, "C8–C10": 1.4, "C10–C11": 1.49, "Co1–O15": 1.89, "C10–O15": 1.31, "C16–C20": 1.47, "Co1–O21": 1.9, "C20–O21": 1.28, "C20–C22": 1.45, "C22–C24": 1.44, "C24–C25": 1.51, "Co1–O29": 2.02, "C24–O29": 1.29}, "bader_charge_e": -0.71, "bader_charges_e": {"Co1": 0.88, "C2": 0.01, "C6": 0.79, "O7": -1.11, "C8": -0.06, "C10": 0.66, "C11": -0.0, "O15": -1.12, "C16": -0.17, "C20": 0.76, "O21": -1.1, "C22": -0.14, "C24": 0.73, "C25": 0.02, "O29": -1.12}, "work_function_eV": {"the_layer_alone": 3.97, "with_it": 3.02}, "moment_of_the_cell_μB": 1.69, "wavenumbers_cm-1": "996i 19 52 67 87 101 106 119 128 135 152 178 190 195 203 218 225 240 249 267 275 280 285 320 333 414 426 429 441 493 528 538 562 587 634 659 661 696 762 763 848 924 928 934 938 983 992 997 1003 1004 1006 1012 1055 1165 1180 1227 1257 1339 1340 1349 1359 1382 1395 1399 1411 1419 1421 1424 1427 1442 1465 1493 1528 1718 2917 2945 2952 2970 3001 3009 3021 3032 3035 3044 3062 3063 3096", "to_the_nearest_spectators_Å": ["O29–H(l) 1.96", "H12–O(l) 2.28", "Co1–H(l) 2.60"], "structure_Å": "Co1 0.00 0.00 2.05; C2 -1.18 0.49 6.12; H3 -0.33 -0.02 6.59; H4 -2.03 -0.21 6.13; H5 -1.44 1.38 6.71; C6 -0.83 0.83 4.69; O7 -0.60 -0.15 3.93; C8 -0.79 2.19 4.29; H9 -1.04 2.94 5.03; C10 -0.51 2.65 3.00; C11 -0.64 4.11 2.69; H12 -1.44 4.27 1.95; H13 0.29 4.49 2.23; H14 -0.87 4.69 3.59; O15 -0.13 1.88 2.02; C16 0.36 -4.18 1.97; H17 -0.67 -4.37 2.29; H18 1.08 -4.84 2.47; H19 1.06 -4.71 0.66; C20 0.73 -2.76 2.05; O21 -0.21 -1.89 2.07; C22 2.13 -2.38 2.00; H23 2.81 -3.22 2.19; C24 2.64 -1.12 2.43; C25 4.07 -1.09 2.94; H26 4.63 -0.24 2.53; H27 4.61 -2.00 2.67; H28 4.04 -0.99 4.04; O29 1.94 -0.06 2.62; Si(s) 0.55 -0.56 -0.14; Co(s) -0.45 1.60 0.02; Co(s) -0.27 -4.68 -0.15; Co(s) 2.66 -1.65 -0.05; H(l) 2.95 1.57 2.20; O(l) -3.57 5.05 1.79; H(l) -2.26 -1.26 2.30"}}, "notes": ["Each method takes the free molecule at its own lowest spin, with 1 unpaired electron in rev-vdW-DF2, but 3 in r²SCAN+rVV10. On the surface they all began from rev-vdW-DF2's spin, so one that favours another may bind it too weakly, by up to several tenths of an eV.", "Co(acac)2* is bound differently on the clean face (Co to 1 Co and 1 Si; O to 1 Co; C to 1 Co), so the two faces' values are of unlike states.", "In RPBE the reactant lies above the free molecule at this structure, so barriers and rates from that state mean little there."], "doubts": ["The barrier to getting through the layer from the gas has no estimate here, and may be what limits this step.", "Some of these results are doubtful; see the notes after them."], "notes_on_the_results": {"doubts": ["Co(acac)2* has a moment, but r²SCAN+rVV10 would make the whole slab a magnet. So that method ran without spin, and its energy includes rev-vdW-DF2's change with spin, of -0.31 eV.", "The top has a moment, but r²SCAN+rVV10 would make the whole slab a magnet. So that method ran without spin, and its energy includes rev-vdW-DF2's change with spin, of -0.26 eV."]}, "run_times": ["a search for a fragment's layers with the learned potential PET-MAD (268 atoms): 9,609 s on 16 vCPUs (AMD EPYC).", "anneals by molecular dynamics, and relaxations with a learned potential, and not DFT (170 atoms): 120 s on one shared H100.", "relaxations with a learned potential, and not DFT (170 atoms): 2 s on one shared H100.", "rev-vdW-DF2 relaxation of a slab in our DFT code, 4 runs (170 atoms): 316 to 581 s each on 16 vCPUs (AMD EPYC).", "rev-vdW-DF2 single point on a slab in our DFT code, with a search for lower electronic states, 4 runs (170 to 199 atoms): 55 to 2,859 s each on 16 vCPUs (AMD EPYC, Intel Xeon).", "a search for a fragment's poses with the learned potential PET-MAD (157 atoms): 4,146 s on 16 vCPUs (AMD EPYC).", "a search for a step's saddles with the learned potential PET-MAD, 2 runs (157 to 199 atoms): 3,398 to 6,837 s each on 16 vCPUs (AMD EPYC, Intel Xeon).", "a search for a fragment's poses among spectators with the learned potential PET-MAD (199 atoms): 3,229 s on 16 vCPUs (AMD EPYC).", "rev-vdW-DF2 search for a saddle and its ends in our DFT code, with the learned potential PET-MAD choosing the steps (199 atoms): 2,282 s on 16 vCPUs (AMD EPYC).", "r²SCAN+rVV10 single point on a slab in our DFT code, with a search for lower electronic states, 2 runs (170 to 199 atoms): 410 to 458 s each on 16 vCPUs (AMD EPYC).", "optB88-vdW single point on a slab in our DFT code, with a search for lower electronic states, 2 runs (170 to 199 atoms): 89 to 1,359 s each on 16 vCPUs (Intel Xeon).", "RPBE single point on a slab in our DFT code, with a search for lower electronic states, 2 runs (170 to 199 atoms): 65 to 2,692 s each on 16 vCPUs (AMD EPYC, Intel Xeon).", "rev-vdW-DF2 force constants of an adsorbate by finite differences in our DFT code, 5 runs (199 atoms): 2,401 to 6,877 s each on 16 vCPUs (AMD EPYC, Intel Xeon)."]}